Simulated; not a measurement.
{"formula": "MgZr2Al2", "space_group": "P4/mbm", "property": "plasma frequency and Fermi velocity", "method": {"name": "r²SCAN", "program": "The DFT code and BoltzTraP2 26.3.1", "known_error": "In our tests on 28 metals, its plasma frequencies missed the measured ones by 13% in the median and were mostly too high, most of all in the magnets Fe and FeSn, at 1.7 and 2.6 times the measured."}, "notes": ["BoltzTraP2 interpolated the bands from 672 irreducible k-points. The sums over the Fermi surface are at 300 K, without spin–orbit coupling. The plasma frequency is Drude's, unscreened. All electrons are taken to have one mean free path λ, which isn't calculated. Correlations that make electrons heavier are left out."], "structure": {"cell": {"a": 7.313, "c": 3.775}, "sites": [["Mg", "2a", 0, 0, 0], ["Zr", "4h", 0.176, 0.676, 0.5], ["Al", "4g", 0.3782, 0.8782, 0]], "relaxed_in": "r²SCAN", "starting_structure": "a calculated one from the Alexandria database"}, "values": {"plasma_frequency_eV": 2.02, "rms_fermi_velocity_1e5_m_per_s": 3.46, "resistivity_times_mean_free_path_1e-16_ohm_m2": 43.0, "lowest_plasma_frequency_eV": 1.93, "highest_plasma_frequency_eV": 2.06, "resistivity_times_mean_free_path_along_best_axis_1e-16_ohm_m2": 40.3, "resistivity_times_mean_free_path_along_worst_axis_1e-16_ohm_m2": 49.8}, "ground_state": {"method": "r²SCAN", "program": "dft", "energy_above_hull_meV_per_atom": 77, "magnetic_order": "none"}, "notes_on_the_results": {"notes": ["The plasma frequency is 2.06 eV in the ab plane and 1.93 along c, with a root mean square of 2.02. On their own k-mesh, these sums have 0.26 states per eV and atom at the Fermi level.", "The resistivity times λ is 40.3 × 10⁻¹⁶ Ω m² in the ab plane and 49.8 along c, with a harmonic mean of 43.0."]}, "run_times": {"this_property": ["r²SCAN single point with band energies (10 atoms, 216 k-points, bands at 48 k-points): 14 s on 4 vCPUs (Intel Xeon).", "r²SCAN single point with band energies, 6 runs (10 atoms, 216 k-points): from 8 s to 12 s (both of those: bands at 320 k-points) on 16 vCPUs (AMD EPYC), summing to 57 s.", "BoltzTraP2, band interpolation and Boltzmann transport, 4 runs (10 atoms): from 2 s (6 bands, 48 irreducible k-points) to 5 s (9 bands, 672 irreducible k-points) on 4 vCPUs (AMD EPYC), summing to 14 s.", "Together these used 17 vCPU-minutes."]}}